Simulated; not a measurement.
{"material": "amorphous Si₉₂Ti₈ oxide", "family": "silicate glasses and oxynitrides", "design": {"base": "Si", "second": "Ti", "second_percent": 8, "third": null, "third_percent": 0, "fourth": null, "fourth_percent": 0, "nitrogen": 0}, "nominal_atomic_percent": {"O": 66.67, "Si": 30.67, "Ti": 2.67}, "method": "One cell of this glass, which learned potentials quenched from the melt and DFT then relaxed. One cell's values scatter about the glass's. Springs kept the hot anions from pairing. So fast a quench leaves more disorder than a real glass has, and the composition may really crystallise or unmix. VASP then calculated the cells in r²SCAN+rVV10 at one k-point, without spin. A cell counts as relaxed if no force is over 0.15 eV/Å. A learned potential proposes how the ions follow a strain or a field, and directions in which it slides are pinned. That can leave one cell's modulus a fifth too high. The moduli are Voigt's averages, an upper bound. Neighbours are counted within 1.32 times the cation's usual distance to its three nearest anions, and their means are over the cations. The mean bond length averages each kind of bond's median. The formation energy is from the elements' crystals and molecules, whose runs had their own cutoff and k-meshes, with no correction. The electrons' responses are plain r²SCAN's. The spectrum is of independent electrons on a finer mesh, with the empty bands raised by HSE06's shift. Tauc's line is fitted where α is 30,000 to 100,000 per cm, and no gap is given where it ends well below the cells' lowest transitions. The index is at 633 nm, from ε∞ in a finite field, with that spectrum's dispersion.", "check_against_measurements": {"summary": "Against measurements on dense films and bulk glasses of oxides and oxynitrides, this method's mean error, and its root-mean-square error in a change, were: density 1% low and 5% (45 cases); Young's modulus 18% low and 21% (29 cases); index 1% high and 3% (34 cases); dielectric constant κ 3% low and 37% (76 cases); Tauc gap 13% low and 23% (31 cases, and 1 with no value). Over amorphous materials of all sorts, they were 1% high and 2% for 50 bond lengths, and 1% high and 13% for 53 coordination numbers. No formation energy or thermal conductivity was compared.", "properties": {"density": {"bar": "met", "least_change_taken_as_resolved": "12%"}, "Young's modulus": {"bar": "missed, with an error in a change of 21% (23% among films), against a bar of 11% and 64% for predicting no change", "least_change_taken_as_resolved": "26%"}, "refractive index": {"bar": "missed, with an error in a change of 4.1% among films, against a bar of 3.5% and 19% for predicting no change", "least_change_taken_as_resolved": "7%"}, "dielectric constant κ": {"bar": "missed, with an error in a change of 37% (45% among films), against a bar of 15% and 90% for predicting no change", "least_change_taken_as_resolved": "57%"}, "Tauc gap": {"bar": "missed, with an error in a change of 23%, against a bar of 9% and 39% for predicting no change", "least_change_taken_as_resolved": "26%"}, "mean bond length": {"bar": "missed, with an error in a change of 2.7% among films, against a bar of 2% and 22% for predicting no change", "least_change_taken_as_resolved": "4%"}, "mean coordination number": {"bar": "missed, with an error in a change of 13% (15% among films), against a bar of 10% and 69% for predicting no change", "least_change_taken_as_resolved": "17%"}}}, "atoms_in_the_cell": {"O": 66, "Si": 31, "Ti": 2}, "density_g_per_cm3": 2.199, "youngs_modulus_gpa": 65.814, "mean_coordination": 4.061, "mean_bond_length_angstrom": 1.631, "formation_energy_ev_per_atom": -2.991, "bulk_modulus_gpa": 44.828, "shear_modulus_gpa": 26.214, "failures": [], "structure_from_the_learned_potential": {"cubic_cell_side_angstrom": 11.54, "positions_angstrom": {"O": [[5.923, 2.192, 3.217], [9.533, 0.854, 5.862], [5.758, 9.623, 0.163], [5.118, 4.383, 10.384], [0.504, 3.603, 4.519], [6.031, 7.141, 3.622], [2.675, 8.191, 8.332], [7.651, 2.344, 4.908], [10.887, 0.352, 8.006], [0.374, 9.456, 3.25], [10.185, 5.271, 1.019], [7.411, 8.794, 5.162], [4.92, 2.764, 5.312], [6.606, 4.522, 3.474], [8.072, 6.295, 5.017], [1.296, 7.798, 1.357], [2.353, 10.067, 4.812], [5.589, 3.058, 8.029], [3.824, 1.999, 10.095], [9.784, 7.925, 6.177], [10.657, 7.236, 2.701], [6.219, 0.177, 1.576], [7.756, 2.218, 1.187], [11.373, 10.497, 5.664], [2.581, 2.037, 4.423], [0.425, 4.189, 11.008], [0.557, 1.424, 5.957], [2.255, 3.981, 9.233], [7.636, 7.381, 7.455], [0.768, 8.073, 5.467], [3.43, 8.377, 11.478], [4.094, 10.077, 9.567], [0.354, 1.177, 3.345], [8.314, 10.395, 0.571], [7.28, 2.223, 10.089], [6.576, 6.661, 9.895], [5.372, 8.331, 8.273], [4.343, 0.224, 5.105], [2.329, 6.045, 11.087], [9.8, 3.499, 5.919], [11.091, 2.872, 1.596], [7.407, 4.528, 11.516], [0.23, 7.219, 7.879], [6.486, 4.367, 5.862], [3.719, 4.285, 7.02], [9.585, 3.147, 11.039], [8.114, 2.252, 7.54], [10.386, 10.804, 10.401], [3.461, 11.027, 0.26], [1.416, 1.201, 0.889], [5.479, 5.83, 7.711], [11.192, 5.705, 5.837], [3.189, 1.698, 7.021], [10.464, 0.302, 1.276], [2.945, 3.682, 0.213], [3.93, 9.976, 6.901], [0.984, 8.07, 10.334], [1.282, 0.255, 9.869], [10.0, 4.851, 3.615], [0.487, 9.729, 8.491], [8.2, 6.306, 2.416], [4.89, 9.32, 4.465], [6.855, 9.428, 2.613], [7.46, 4.474, 8.947], [10.646, 9.234, 0.96], [5.203, 2.443, 0.749]], "Si": [[0.047, 1.351, 1.774], [5.347, 4.415, 6.948], [6.289, 1.767, 1.759], [0.988, 2.074, 4.546], [7.157, 2.914, 8.614], [4.366, 3.162, 11.168], [3.762, 1.677, 5.455], [10.972, 0.349, 6.379], [6.324, 3.225, 4.493], [1.105, 8.266, 8.737], [10.733, 4.426, 4.983], [0.827, 9.548, 4.804], [8.758, 2.266, 6.035], [9.925, 10.573, 0.416], [11.237, 7.223, 6.337], [4.241, 9.742, 11.156], [11.517, 8.437, 2.063], [8.215, 7.605, 5.952], [7.189, 5.999, 3.662], [6.317, 7.053, 8.309], [6.296, 8.709, 3.958], [6.821, 10.274, 1.233], [11.494, 11.053, 9.237], [3.879, 10.243, 5.311], [2.02, 7.576, 11.473], [1.964, 4.52, 10.735], [8.014, 3.007, 11.358], [10.709, 3.883, 0.406], [3.995, 9.133, 8.25], [6.615, 5.086, 10.226], [9.761, 5.921, 2.437]], "Ti": [[3.477, 2.987, 8.244], [2.491, 0.798, 11.065]]}}, "structure_relaxed_by_dft": {"cubic_cell_side_angstrom": 11.516, "positions_angstrom": {"O": [[5.898, 2.177, 3.193], [9.526, 0.854, 5.859], [5.684, 9.644, 0.109], [5.117, 4.411, 10.397], [0.523, 3.627, 4.557], [5.983, 7.087, 3.603], [2.691, 8.103, 8.303], [7.63, 2.337, 4.9], [10.872, 0.282, 8.004], [0.352, 9.483, 3.195], [10.182, 5.275, 1.02], [7.347, 8.775, 5.116], [4.907, 2.746, 5.286], [6.607, 4.488, 3.434], [8.047, 6.283, 4.988], [1.28, 7.74, 1.364], [2.339, 10.089, 4.732], [5.584, 3.077, 8.011], [3.934, 1.981, 9.958], [9.747, 7.973, 6.077], [10.61, 7.247, 2.718], [6.243, 0.15, 1.59], [7.775, 2.211, 1.195], [11.378, 10.482, 5.659], [2.561, 2.003, 4.407], [0.461, 4.148, 11.045], [0.566, 1.451, 6.018], [2.274, 3.971, 9.233], [7.636, 7.37, 7.42], [0.769, 8.066, 5.377], [3.355, 8.407, 11.425], [4.029, 10.069, 9.491], [0.261, 1.186, 3.434], [8.276, 10.325, 0.512], [7.262, 2.231, 10.076], [6.587, 6.68, 9.877], [5.383, 8.347, 8.233], [4.367, 0.208, 5.068], [2.463, 5.906, 11.259], [9.773, 3.506, 5.91], [11.004, 2.85, 1.632], [7.412, 4.53, 11.507], [0.162, 7.355, 7.821], [6.437, 4.382, 5.818], [3.708, 4.261, 7.003], [9.581, 3.153, 11.0], [8.102, 2.258, 7.529], [10.409, 10.866, 10.434], [3.405, 11.097, 0.188], [1.338, 1.135, 0.999], [5.469, 5.837, 7.706], [11.143, 5.728, 5.849], [3.201, 1.646, 6.988], [10.353, 0.267, 1.381], [2.925, 3.407, 0.163], [3.881, 9.907, 6.827], [0.988, 7.753, 10.289], [1.263, 0.517, 9.882], [9.984, 4.852, 3.611], [0.707, 9.774, 8.733], [8.174, 6.295, 2.39], [4.841, 9.281, 4.383], [6.814, 9.336, 2.537], [7.455, 4.483, 8.939], [10.627, 9.194, 0.914], [5.242, 2.38, 0.699]], "Si": [[11.478, 1.325, 1.857], [5.328, 4.427, 6.938], [6.308, 1.738, 1.753], [0.972, 2.085, 4.588], [7.146, 2.923, 8.598], [4.435, 3.098, 11.076], [3.763, 1.652, 5.421], [10.962, 0.348, 6.387], [6.303, 3.211, 4.471], [1.135, 8.225, 8.757], [10.709, 4.444, 4.989], [0.823, 9.554, 4.743], [8.743, 2.263, 6.024], [9.887, 10.547, 0.433], [11.195, 7.271, 6.274], [4.16, 9.778, 11.085], [11.483, 8.419, 2.042], [8.182, 7.607, 5.905], [7.165, 5.971, 3.634], [6.317, 7.063, 8.289], [6.248, 8.663, 3.899], [6.785, 10.219, 1.18], [0.021, 11.112, 9.295], [3.861, 10.215, 5.247], [2.038, 7.459, 11.482], [1.999, 4.44, 10.758], [8.013, 3.006, 11.339], [10.688, 3.87, 0.43], [3.974, 9.097, 8.195], [6.622, 5.106, 10.223], [9.738, 5.921, 2.433]], "Ti": [[3.454, 2.945, 8.208], [2.453, 0.986, 11.129]]}}, "run_times": ["melt and quench on the learned potential PET-MAD-S 1.6 (with VASP's single points, to correct its pressure), 4 runs (99 to 102 atoms): 5,130 to 5,673 s each on 4 vCPUs (AMD EPYC).", "r²SCAN+rVV10 relaxation in VASP, 6 runs (99 to 102 atoms): 265 to 745 s each on 16 vCPUs (AMD EPYC, Intel Xeon).", "r²SCAN response to a field in VASP, 4 runs (99 to 102 atoms): 1,126 to 2,576 s each on 16 vCPUs (AMD EPYC).", "r²SCAN response to a field in VASP (again, by damped steps, as the Born charges had missed their sum rule), 2 runs (99 to 102 atoms): 1,603 to 2,637 s each on 16 vCPUs (AMD EPYC).", "r²SCAN+rVV10 force constants in VASP, 4 runs (99 to 102 atoms): 742 to 1,087 s each on 16 vCPUs (AMD EPYC).", "r²SCAN+rVV10 elastic constants in VASP, 6 runs (99 to 102 atoms): 746 to 1,280 s each on 16 vCPUs (AMD EPYC, Intel Xeon).", "HSE06 levels in VASP, 4 runs (99 to 102 atoms): 184 to 221 s each on 16 vCPUs (AMD EPYC, Intel Xeon).", "r²SCAN optical spectrum in VASP, 4 runs (99 to 102 atoms): 570 to 839 s each on 16 vCPUs (AMD EPYC, Intel Xeon).", "melt and quench on the learned potential PET-MAD-S 1.6, 2 runs (99 atoms): 7,252 to 7,351 s each on 4 vCPUs (AMD EPYC)."]}